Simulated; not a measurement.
{"fragment": "MoBr4", "formula": "MoBr4", "face": "hexagonal MoSi₂(10-11)", "about": "Part of a network of reactions for the thermal atomic layer deposition of MoSi2 on itself. The slab was cut from the crystal at rev-vdW-DF2's lattice (a = 4.612, c = 6.600 Å), and is 6.8 Å thick, with its lowest 45% of atoms held and Si outermost. In rev-vdW-DF2 it had the lowest surface energy, by only 0.7%, of 24 endings of 6 low-index faces that aren't polar, each in its smallest cell, at chemical potentials midway between those of the film's equilibria with its two neighbouring solids. In rev-vdW-DF2's tests of this slab with Cl, CO and an adatom, a finer k-mesh than the energies' moved an energy of adsorption by up to 0.02 eV (1.5%), a wider cell (where the site was the same) by 0.02 eV (1.3%), and more held layers by 0.03 eV (2.0%), where the percentages are of those energies' mean size. The solid MoSi2 of a cycle's reactions is the usual form, against which this one's static energy is +0.028 eV an atom in rev-vdW-DF2. The film is taken to be this form of the crystal, though it may grow in another, or be amorphous.", "method": "Plane-wave PAW DFT. rev-vdW-DF2 made the structures and vibrations, from starts that learned potentials proposed, and r²SCAN+rVV10, optB88-vdW and RPBE are single points on those structures. optB88-vdW is close kin to rev-vdW-DF2, so their agreement shows little, and RPBE has no dispersion, so it binds large fragments too weakly. A star marks what is adsorbed. Each fragment is alone in its cell on a clean face, where a film that grows is crowded and rough. Energies are electronic, with no zero-point energy unless they say so. The slab is Mo18Si42, with its lowest 27 atoms held, in a cell of 1.07 nm² by 22.5 Å, with a dipole correction. Its k-mesh is 2×2 shifted for structures and 3×3 for energies, which are extrapolated from a Gaussian smearing of 0.2 eV. Each energy had a search for lower electronic states. rev-vdW-DF2's also tested for a magnet, and the other methods have spin only where it found one. Free molecules and solids were relaxed in rev-vdW-DF2 too, in cells and meshes of their own, and each method has one cutoff for them and the slab. Atoms count as bonded within 1.22 times the sum of their covalent radii plus 0.1 Å, and hollows of different stacking aren't told apart. Wavenumbers are with the slab held still, so by the reduced mass the stretch of a bond to one of its atoms is too low, by up to about half where that atom is much the lighter.", "search": "The learned potential PET-MAD relaxed 112 starts, which were made by bringing the free molecule down onto the face, and as that could put its centre on the slab, 72 more that were docked. It then tried 96 changes to the lowest. Another learned potential relaxed 144 more starts. DFT relaxed 2 of the proposed structures.", "known_errors": ["Against 9 binding energies of H, O and small molecules on Ru, Rh and Ir, derived from measurements, the mean absolute error was 0.33 eV (29% of the mean size) in rev-vdW-DF2, 0.49 (43%) in r²SCAN+rVV10, 0.33 (29%) in optB88-vdW and 0.29 (25%) in RPBE. In rev-vdW-DF2, all of them were too strong. RPBE's error is mostly that of NH₃ and two alkanes, which it binds too weakly or not at all. In rev-vdW-DF2, 7 differences between them of over 0.2 eV (0.61 on average) were 25% off, and 100% had the right sign. So rev-vdW-DF2 missed our pass mark (0.2 eV and 25%, with differences under 50% off and 85% right in sign). Trends between faces are barely tested. No measured case had a halogen, a precursor or a large ligand, or was on Mo or a compound.", "In all 26 whole reactions that were checked against tabulated enthalpies (of metal halides, carbonyls and RuO₄), all four methods put the way from the gaseous precursor to the film too far uphill, by a mean 1.6 to 1.9 eV a molecule (47% to 57% of the mean size). Their spread doesn't show this error, and how it's shared among the steps is unknown.", "A random 75 early fragments were searched again, about three times as hard and from another seed. In rev-vdW-DF2 that found a state over 0.1 eV lower (3% of a mean formation energy) in 6 of them, by at most 0.8 eV. The larger ones among them had had about 50 to 65 starts on PET-MAD, where later ones have 112."], "first_starts_that_became_something_else_on_PET-MAD": {"MoBr3* + Br*": 11, "MoBr2* + 2 Br*": 1}, "adsorption_energy_eV": {"reaction": "MoBr4(g) → MoBr4*", "unpaired_electrons_in_the_gas": 2, "rev-vdW-DF2": -3.29, "r²SCAN+rVV10": -3.3, "optB88-vdW": -3.12, "RPBE": -1.31, "range": "1.99 eV, 72% of their mean size (0.18 eV without RPBE)", "signs": "agree"}, "formation_energy_eV": {"reaction": "Mo(solid) + 4 HBr(g) → MoBr4* + 2 H2(g)", "rev-vdW-DF2": -4.11, "r²SCAN+rVV10": -4.53, "optB88-vdW": -4.28, "RPBE": -2.35, "range": "2.18 eV, 57% of their mean size (0.42 eV without RPBE)", "signs": "agree"}, "desorption": {"about": "Whole, by detailed balance with an ideal gas, assuming that every collision sticks with no barrier, on 15 sites a nm². It may react sooner. The adsorbate's atoms vibrate harmonically on a rigid slab, with imaginary modes and those under 50 cm⁻¹ raised to that, which understates the entropy of what is loosely bound.", "°C": [200, 300, 400], "rev-vdW-DF2_zero_point_change_on_adsorbing_eV": 0.03, "free_energy_of_adsorption_at_10_Pa_eV": {"rev-vdW-DF2": [-1.78, -1.48, -1.18], "r²SCAN+rVV10": [-1.79, -1.49, -1.2], "optB88-vdW": [-1.61, -1.31, -1.02], "RPBE": [0.2, 0.5, 0.8]}, "log10_rate_constant_per_s": {"rev-vdW-DF2": [-15.4, -9.5, -5.3], "r²SCAN+rVV10": [-15.5, -9.6, -5.4], "optB88-vdW": [-13.6, -8.0, -4.1], "RPBE": [5.7, 7.9, 9.5], "range": [21.2, 17.5, 14.9], "range_without_RPBE": [1.9, 1.6, 1.3]}}, "in_rev-vdW-DF2": {"bonded": "Mo to 1 Mo and 3 Si; Br to 1 Mo; Br to 2 Si (×2)", "bonds_to_the_slab_Å": {"Mo1–Si(s)": [2.4, 2.44, 2.48], "Mo1–Mo(s)": [3.2], "Br2–Mo(s)": [2.62], "Br3–Si(s)": [2.41, 2.9], "Br4–Si(s)": [2.48, 2.86]}, "own_bonds_Å": {"Mo1–Br2": 2.55, "Mo1–Br3": 2.98, "Mo1–Br4": 2.82, "Mo1–Br5": 2.53}, "bader_charge_e": -1.17, "bader_charges_e": {"Mo1": 0.7, "Br2": -0.42, "Br3": -0.51, "Br4": -0.46, "Br5": -0.48}, "work_function_eV": {"clean": 5.07, "with_it": 5.3}, "d_band_centre_of_the_bonded_atoms_when_clean_eV": -0.1, "largest_move_of_a_slab_atom_Å": 1.02, "wavenumbers_cm-1": "43 51 58 61 81 88 101 111 139 148 151 157 214 236 266", "poses_and_their_eV_above_it_on_the_structures_mesh": [["Mo to 1 Mo and 3 Si; Br to 1 Mo; Br to 2 Si (×2)", 0.0], ["Mo to 1 Mo and 3 Si; Br to 1 Si; Br to 1 Mo and 1 Si", 0.53]], "structure_Å": "Mo1 0.00 0.00 1.05; Br2 1.99 -1.59 1.24; Br3 1.68 2.31 1.91; Br4 -1.82 2.05 1.69; Br5 -0.25 -0.25 3.55; Mo(s) 2.31 -0.49 -1.12; Si(s) 0.30 1.23 -1.09; Si(s) -2.17 -0.28 0.07; Si(s) -0.71 -2.21 0.31; Si(s) 1.38 3.50 -0.16; Si(s) 3.58 1.48 -0.12; Si(s) -2.74 2.34 -0.60"}, "notes_on_the_results": {"doubts": ["It moves an atom of the slab by 1.02 Å, so it doesn't simply lie on the face as that was cut."]}, "run_times": ["a search for a fragment's poses with the learned potential PET-MAD (65 atoms): 690 s on 16 vCPUs (AMD EPYC).", "relaxations with a learned potential, and not DFT (65 atoms): 15 s on one shared H100.", "rev-vdW-DF2 relaxation of a slab, 3 runs (60 to 65 atoms): 35 to 234 s each on 16 vCPUs (AMD EPYC, Intel Xeon).", "rev-vdW-DF2 single point on a slab, with a search for lower electronic states, 3 runs (60 to 65 atoms): 17 to 202 s each on 16 vCPUs (AMD EPYC).", "r²SCAN+rVV10 single point on a slab, with a search for lower electronic states, 2 runs (60 to 65 atoms): 61 to 309 s each on 16 vCPUs (AMD EPYC, Intel Xeon).", "optB88-vdW single point on a slab, with a search for lower electronic states, 2 runs (60 to 65 atoms): 29 to 101 s each on 16 vCPUs (Intel Xeon).", "RPBE single point on a slab, with a search for lower electronic states, 2 runs (60 to 65 atoms): 34 to 53 s each on 16 vCPUs (Intel Xeon).", "rev-vdW-DF2 force constants of an adsorbate by finite differences in the DFT code (65 atoms): 220 s on 16 vCPUs (AMD EPYC)."]}